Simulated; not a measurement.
{"formula": "CsRb2TaPo4", "space_group": "I-42m", "property": "Bader charges", "method": {"name": "r²SCAN+rVV10, with Bader's analysis of the density", "program": "our DFT code", "known_error": "In our tests on over 100 crystals, our DFT code's and VASP's mean charges of an element differed by 0.01 e in the median, and by about 0.3 e at most, in perchlorates, where our DFT code's match a calculation with all the electrons."}, "notes": ["A Bader charge is not an oxidation state: in a salt it's usually smaller, and in an alloy it also counts how the atoms share the space.", "Our own script averages the atoms' charges, and gives any maximum of the density on a bond between two like atoms of a non-metal or metalloid to those atoms.", "The values leave out spin–orbit coupling.", "The remaining notes are on the crystal's structure and ground state.", "One compound that might be among its lowest competing phases, Ta₂₁Po₁₃ (structure by analogy, space group P6mm, with 136 atoms in its primitive cell), went uncalculated, so the energy above the hull may be too low.", "Nearly all the compounds of Po from which the hull is built are copies of like elements' compounds, so a missing competing phase is likelier than usual.", "Without spin–orbit coupling, the gap in r²SCAN+rVV10 of a compound of Pb, Bi or Po can be far wider than the real one, as it is in PbTe and Bi₂Te₃.", "With spin–orbit coupling a gap in r²SCAN+rVV10 is usually too narrow, so it needn't be nearer the real one than the gap without."], "values": {"mean_charges_e": {"Cs": 0.74, "Rb": 0.78, "Ta": 1.31, "Po": -0.9}, "mean_basin_volumes_Å3": {"Cs": 41.0, "Rb": 31.8, "Ta": 21.0, "Po": 59.7}}, "structure": {"cell": {"a": 8.872, "c": 9.256}, "sites": [["Cs", "2a", 0, 0, 0], ["Rb", "4c", 0, 0.5, 0], ["Ta", "2b", 0, 0, 0.5], ["Po", "8i", 0.1762, 0.1762, 0.3304]], "relaxed_in": "r²SCAN+rVV10", "starting_structure": "a guess, made by putting other elements into another crystal's structure, with its cell estimated from like compounds, by learned potentials and a fit to DFT's volumes"}, "ground_state": {"method": "r²SCAN+rVV10", "program": "our DFT code", "energy_above_hull_meV_per_atom": 24, "magnetic_order": "none"}, "run_times": {"this_property": ["Our DFT code, r²SCAN+rVV10 single point with Bader charges (8 atoms, 5×5×5 k-mesh): 45 s on 4 vCPUs (Intel Xeon)."]}}